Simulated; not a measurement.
{"formula": "Na2SnHBr5", "space_group": "Cmc2_1", "property": "relaxed structure and formation energy", "method": {"name": "r²SCAN+rVV10", "program": "dft"}, "notes": ["The values with spin–orbit coupling rest on a further run, with no atom moved. All the others leave it out.", "The hull is built from a list of measured and predicted phases of these elements, in the same method. Most of those were relaxed by a learned potential and then loosely by DFT, which in a few left the potential's cell as it was.", "A label such as Na1 counts that element's sites, in the structure's order.", "Our list of phases has no other structure of this formula, so none was compared.", "The gap of a halide in r²SCAN+rVV10 is typically 25 to 35% too narrow, by our tests."], "caution": "Some of these results are doubtful; see the notes after them.", "structure": {"cell": {"a": 4.15, "b": 18.629, "c": 12.51}, "sites": [["Na", "4a", 0, 0.1461, 0], ["Na", "4a", 0, 0.121, 0.3251], ["Sn", "4a", 0, 0.1747, 0.6679], ["H", "4a", 0, 0.4877, 0.0452], ["Br", "4a", 0, 0.0278, 0.6868], ["Br", "4a", 0, 0.3055, 0.3351], ["Br", "4a", 0, 0.3466, 0.6655], ["Br", "4a", 0, 0.3201, 0.9938], ["Br", "4a", 0, 0.488, 0.4355]], "relaxed_in": "r²SCAN+rVV10", "before_relaxation": {"source": "a calculated one from the Alexandria database", "space_group": "Cmc2_1", "cell": {"a": 4.207, "b": 21.837, "c": 12.622}, "sites": [["Na", "4a", 0, 0.1312, 0], ["Na", "4a", 0, 0.1758, 0.3163], ["Sn", "4a", 0, 0.1694, 0.6597], ["H", "4a", 0, 0.4941, 0.0585], ["Br", "4a", 0, 0.0491, 0.693], ["Br", "4a", 0, 0.3122, 0.3356], ["Br", "4a", 0, 0.3336, 0.6569], ["Br", "4a", 0, 0.3367, 0.9875], ["Br", "4a", 0, 0.4772, 0.4547]]}}, "values": {"formation_energy_eV_per_atom": -1.077, "energy_above_hull_meV_per_atom": 75, "cohesive_energy_eV_per_atom": 2.8, "band_gap_eV": 2.83, "gap_is_direct": false, "least_direct_gap_eV": 2.98, "density_g_per_cm3": 3.88, "volume_Å3_per_atom": 26.87, "magnetic_order": "none", "formation_energy_with_spin_orbit_eV_per_atom": -1.071, "band_gap_with_spin_orbit_eV": 2.76, "least_direct_gap_with_spin_orbit_eV": 2.91, "dimensions_of_bonding": 3, "is_polar": true, "nearest_neighbours_Å": {"H–Br": 1.45, "Sn–Br": 2.75, "Na–Br": 2.93}, "neighbours": {"Na1": "7 Br at 2.93 to 3.35 Å [1 more Br at 3.99 Å]", "Na2": "8 Br at 2.94 to 3.51 Å", "Sn": "6 Br at 2.75 to 3.20 Å [SnBr₆ octahedron, uneven bonds, angles 83 to 95°]", "H": "1 Br at 1.45 Å, facing 2 Br at 2.74 Å (Br–H···Br 130°)", "Br1": "2 H at 2.74 Å (bonded to other atoms), 1 Sn at 2.75 Å and 1 Na at 3.27 Å", "Br2": "2 Sn at 2.97 Å and 3 Na (2 at 3.06 and 1 at 3.44 Å)", "Br3": "4 Na (2 at 2.93 and 2 at 2.94 Å) and 1 Sn at 3.20 Å", "Br4": "2 Sn at 3.01 Å and 3 Na (2 at 3.16 and 1 at 3.24 Å)", "Br5": "1 H at 1.45 Å and 4 Na (2 at 3.35 and 2 at 3.51 Å)"}, "lowest_mixture_of_other_formulas": [{"formula": "Na2SnBr6", "space_group": "P2_1/c", "share_of_atoms": 0.5, "formation_energy_eV_per_atom": -1.226, "structure_is_by_analogy": true}, {"formula": "NaBr", "space_group": "Fm-3m", "share_of_atoms": 0.222, "formation_energy_eV_per_atom": -1.8, "structure_is_from": "the Materials Project"}, {"formula": "SnBr2", "space_group": "Pnma", "share_of_atoms": 0.167, "formation_energy_eV_per_atom": -0.832, "structure_is_from": "the Materials Project"}, {"formula": "H2", "space_group": "I4/mmm", "share_of_atoms": 0.111, "formation_energy_eV_per_atom": -0.004, "structure_is_from": "the Materials Project"}], "energy_above_that_mixture_meV_per_atom": 75}, "notes_on_the_results": {"notes": ["DFT reaches this structure both by itself and after a learned potential has taken the relaxation's first steps. No distortion of lower symmetry was looked for, except any that an order of spins or orbitals brings, so the crystal may be unstable against one.", "The crystal's relaxation moved far from the starting structure.", "Through its 7 Br, Na1 shares faces with 2 Na, edges with 4 Na and 3 Sn, and corners with 4 Na and 2 Sn. Through its 8 Br, Na2 shares faces with 2 Na, edges with 4 Na and 3 Sn, and corners with 4 Na and 3 Sn. Through its 6 Br, Sn shares edges with 6 Na and 2 Sn, and corners with 5 Na.", "The crystal's strongest bonds, judged by their lengths, formed layers before its relaxation, and now form a three-dimensional network. A bond that joins them, Na–Br, has shortened from 5.15 to 3.27 Å.", "The formation energy is relative to bcc Na, grey Sn, H₂ molecules and solid Br₂.", "No moments survive from a start with parallel spins.", "The band gap is indirect, from a point near k = (0.21, 1, 0) to Γ. The least direct gap lies at the zone-boundary point k = (0, 1, 0). Here k is in the reciprocal axes of the conventional cell."], "on_the_method": {"known_error": "On compounds with a large volume per atom in our tests, it missed measured formation enthalpies by 0.06 eV per atom and volumes by 1.7% on average. Its competing phases and elements may have used any of our builds. Put on one zero, their energies agreed within 0.13 meV per atom in nine of ten, but about one magnetic run in fifty ended in another state."}}, "run_times": {"relaxation_and_ground_state": ["The learned potential PET-MAD, first guess at the structure, which DFT may not use (18 atoms): 18 s on 4 vCPUs (AMD EPYC).", "r²SCAN+rVV10 single point, 3 runs (18 atoms, 20 k-points): from 20 s to 26 s (spin-polarised) on 4 vCPUs (Intel Xeon), summing to 70 s.", "r²SCAN+rVV10 relaxation, 5 runs (18 atoms): from 8 s (20 k-points, 2 steps) to 35 s (20 k-points, 15 steps) on 16 vCPUs (Intel Xeon), summing to 76 s.", "r²SCAN+rVV10 relaxation (18 atoms, 10 k-points, 11 steps): 53 s on 4 vCPUs (Intel Xeon).", "r²SCAN+rVV10 single point with band energies, 2 runs (18 atoms, 20 k-points): 16 s (bands at 48 k-points) and 17 s (bands at 14 k-points) on 16 vCPUs (Intel Xeon).", "r²SCAN+rVV10+SOC single point with band energies (18 atoms, 20 k-points, bands at 13 k-points): 31 s on 16 vCPUs (Intel Xeon).", "Together these used 47 vCPU-minutes."]}}